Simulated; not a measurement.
{"formula": "Mg4MnTe4S", "space_group": "I-4", "property": "dielectric response", "method": {"name": "r²SCAN+rVV10 finite displacements for the vibrations and the Born charges, by forces and Berry phases, and HSE06 perturbation theory for the electronic permittivity, at 0 K, in its magnetic order", "program": "dft", "known_error": "In our tests of this method on magnetic insulators in which HSE06 gave a value, most of them with a U, the electronic permittivity was typically 5% from the measured one (12 crystals, whose mean errors reached 10%), and the static one typically 7% (15, many measured at room temperature, whose mean errors reached 21%)."}, "notes": ["The indices and the reflectance, at normal incidence, hold well below the gap and above the vibrations, and the polarisability is by Clausius and Mossotti's relation. A single permittivity is a mean over directions, and the single index and the reflectance follow from the mean electronic permittivity. The principal indices are listed lowest first, and the birefringence is their spread.", "Tensors have x along a and y in the plane of a and b, and a Born tensor is that of the atom at its site's listed position, with a row for each direction of the field.", "The listed frequencies are harmonic, at Γ and transverse, with each degenerate set given once. Stability away from Γ wasn't calculated.", "The static permittivity is for a cell that keeps its shape, so it leaves out any part from a piezoelectric strain.", "The values leave out spin–orbit coupling.", "The remaining notes are on the crystal's structure and ground state.", "Without a U, the gap in r²SCAN+rVV10 of a compound with moments on an open d shell can be several times too narrow.", "With spin–orbit coupling a gap in r²SCAN+rVV10 is usually too narrow, so it needn't be nearer the real one than the gap without.", "r²SCAN+rVV10 can choose the wrong magnetic order, or give one to a crystal that really has none."], "caution": "Some of these results are doubtful; see the notes after them.", "structure": {"cell": {"a": 9.867, "c": 6.258}, "sites": [["Mg", "8g", 0.0913, 0.3147, 0.4736], ["Mn", "2a", 0, 0, 0], ["Te", "8g", 0.0997, 0.7963, 0.7529], ["S", "2c", 0, 0.5, 0.25]], "relaxed_in": "r²SCAN+rVV10", "starting_structure": "a calculated one, made by putting other elements into a structure from the Materials Project or the Crystallography Open Database and relaxing it with the learned potential PET-OMat"}, "values": {"static_permittivity": 7.37, "electronic_permittivity": 5.01, "ionic_permittivity": 2.35, "refractive_index": 2.24, "principal_refractive_indices": [2.237, 2.24, 2.24], "birefringence": 0.002, "reflectance_below_the_gap": 0.146, "electronic_polarisability_Å3_per_formula_unit": 41.6, "static_permittivity_tensor": [[7.37, 0, 0], [0, 7.37, 0], [0, 0, 7.36]], "electronic_permittivity_tensor": [[5.02, 0, 0], [0, 5.02, 0], [0, 0, 5.01]], "born_charges_e": [{"site": "Mg", "mean": 1.96, "tensor": [[1.93, 0.08, 0.08], [0.08, 1.98, 0.04], [-0.13, 0.02, 1.97]]}, {"site": "Mn", "mean": 1.71, "tensor": [[1.71, -0.02, 0], [0.02, 1.71, 0], [0, 0, 1.7]]}, {"site": "Te", "mean": -1.82, "tensor": [[-1.73, 0.06, -0.01], [0.06, -1.89, -0.1], [0.06, -0.11, -1.83]]}, {"site": "S", "mean": -2.28, "tensor": [[-2.3, 0.02, 0], [-0.02, -2.3, 0], [0, 0, -2.25]]}], "infrared_active_frequencies_cm-1": [64, 64, 85, 86, 158, 164, 189, 193, 238, 241, 250, 256, 313, 317], "permittivity_that_each_adds": [0.01, 0.0, 0.0, 0.0, 0.01, 0.03, 0.14, 0.31, 0.64, 0.31, 0.09, 0.11, 0.21, 0.48], "other_optical_frequencies_cm-1": [62, 77, 119, 227, 244, 302], "highest_polar_longitudinal_frequency_cm-1": 346}, "ground_state": {"method": "r²SCAN+rVV10", "program": "dft", "energy_above_hull_meV_per_atom": 36, "magnetic_order": "antiferromagnetic"}, "notes_on_the_results": {"notes": ["Those differ slightly, which adds to the error of any difference between the runs, and can by itself fail a check.", "Perturbation theory here doesn't take r²SCAN with spin, so the electronic permittivity is HSE06's, on the same structure. The field's k-mesh was a little too coarse. So HSE06's response is corrected by half of the change that PBEsol+U shows from that mesh to a converged one, since HSE06's electronic permittivity changed by about that share in our tests. Uncorrected, the mean electronic permittivity is 4.87.", "Of the 2.35 that the ions add to the mean permittivity, 0.64 comes from the vibration at 238 cm⁻¹ (kinetic energy 85% Mg and 14% Te), 0.48 from that at 317 cm⁻¹ (51% Mg and 49% S) and 0.31 from that at 193 cm⁻¹ (69% Mn and 28% Te). The lowest vibration that adds 0.1 or more is at 189 cm⁻¹ (71% Mn and 28% Te), and adds 0.14. The polar vibrations' mean frequency, weighted by what each adds and taken over inverse squares, is 243 cm⁻¹. That leaves out those under 189 cm⁻¹, which together add only 0.05.", "The lowest optical vibration's kinetic energy is 82% Te and 18% Mg, and the highest one's 51% Mg and 49% S.", "For comparison, the crystal was relaxed again and calculated wholly in PBEsol, with a U of 3.9 eV on Mn, without dispersion forces. Its volume there is 0.5% larger. Its gap on the k-mesh is then 2.25 eV. That gives a mean electronic permittivity of 5.64 and a static one of 8.10, with the lowest vibration at 58 cm⁻¹. That relaxation, and any run in PBEsol with phonons or Berry phases, count in this record's times, but not in its values."]}, "run_times": {"this_property": ["r²SCAN+rVV10 finite-difference Γ-point phonons with their ground state (20 atoms, 24 k-points, spin-polarised): 3.6 min on 16 vCPUs (AMD EPYC).", "r²SCAN+rVV10 single point with Berry-phase polarisation, 17 runs (20 atoms, 45 k-points, spin-polarised): 39 s to 6.2 min each on 4 vCPUs, summing to 35 min.", "HSE06 single point (20 atoms, 8 k-points, spin-polarised): 43 s on 16 vCPUs (AMD EPYC).", "HSE06 DFPT permittivity and Born charges with their ground state (20 atoms, 8 k-points, spin-polarised): 26 min on 32 vCPUs (AMD EPYC).", "PBEsol+U single point, 3 runs (20 atoms, spin-polarised): from 16 s (16 k-points) to 36 s (72 k-points) on 4 vCPUs, summing to 75 s.", "PBEsol+U single point with band energies, 4 runs (20 atoms, 72 k-points, spin-polarised): from 26 s (bands at 3 k-points) to 2.3 min (bands at 38 k-points) on 4 vCPUs, summing to 5.0 min.", "PBEsol+U DFPT permittivity and Born charges with their ground state (20 atoms, 8 k-points, spin-polarised): 17 min on 4 vCPUs (Intel Xeon Platinum 8259CL).", "PBEsol+U DFPT permittivity and Born charges with their ground state (20 atoms, 24 k-points, further k-points of its own for the field's response, spin-polarised): 92 s on 4 vCPUs (Intel Xeon 6975P-C).", "PBEsol+U relaxation (20 atoms, 16 k-points, spin-polarised, 4 steps): 36 s on 4 vCPUs (Intel Xeon 6975P-C).", "PBEsol+U DFPT Γ-point phonons, permittivity and Born charges with their ground state (20 atoms, 24 k-points, further k-points of its own for the field's response, spin-polarised): 14 min on 4 vCPUs (Intel Xeon Platinum 8488C).", "Together these used 20 vCPU-hours."]}}